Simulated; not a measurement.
{"formula": "Hg2Zn2OF6", "space_group": "Fd-3m", "property": "phonon spectrum", "method": {"name": "harmonic phonons by finite displacements in r²SCAN", "program": "The DFT code for the forces and phonopy 4.13 for the interpolation, with our own scripts for the force constants and sums", "known_error": "In our tests of r²SCAN on insulators without moments, the highest optical frequency at Γ, without any longitudinal shift, was typically 1.3% from the measured one (91 crystals) and the entropy at 298 K 1.2% (62), with nine in ten within about 6 and 4%, but one soft polar mode was 30% too low."}, "notes": ["The force constants are from frozen waves at 3 distinct wavevectors, on a superlattice that is at least 14 Å across.", "The LO–TO splitting is from Born charges and ε∞ found by perturbation theory with r²SCAN.", "The sums over the modes are given whether or not the crystal survives to each temperature, and leave out anharmonicity and thermal expansion.", "An instability between the calculated wavevectors could be missed, as could a weak one to a uniform strain.", "The Debye temperature is that of a Debye spectrum with the same mean frequency, and can lie far from the usual one, which rests on the sound waves.", "The dispersion's lines are in the reciprocal axes of the conventional cell, and run from Γ up to the wave that doubles the primitive cell. A point with * is interpolated, which is least sure for the lowest branches, and can make a real mode imaginary. At ζ = 0 the longitudinal modes have their shift for that direction.", "The values leave out spin–orbit coupling.", "The remaining notes are on the crystal's structure and ground state.", "The gap of a halide in r²SCAN is typically 25 to 35% too narrow, by our tests.", "With spin–orbit coupling a gap in r²SCAN is usually too narrow, so it needn't be nearer the real one than the gap without."], "structure": {"origin_choice": 2, "cell": {"a": 10.426}, "sites": [["Hg", "16c", 0, 0, 0], ["Zn", "16d", 0.5, 0.5, 0.5], ["O", "8a", 0.125, 0.125, 0.125], ["F", "48f", 0.4246, 0.125, 0.125]], "relaxed_in": "r²SCAN", "starting_structure": "a measured one from the Crystallography Open Database"}, "values": {"has_imaginary_modes": false, "highest_frequency_cm-1": 526, "optical_frequencies_at_gamma_cm-1": [58, 58, 58, 72, 72, 72, 73, 73, 90, 90, 90, 128, 128, 128, 137, 137, 137, 150, 150, 154, 161, 161, 161, 182, 182, 182, 186, 186, 197, 197, 197, 200, 200, 200, 205, 205, 205, 236, 281, 281, 281, 295, 297, 297, 324, 324, 324, 336, 367, 367, 367, 397, 397, 397, 420, 420, 420, 469, 469, 469, 501, 501, 501], "frequencies_at_zone_boundary_cm-1": {"L": [44, 44, 47, 47, 59, 75, 78, 78, 82, 82, 86, 86, 95, 104, 119, 119, 122, 122, 137, 146, 148, 148, 149, 149, 157, 160, 168, 168, 182, 188, 188, 193, 208, 208, 209, 219, 223, 223, 238, 238, 249, 254, 254, 277, 277, 290, 312, 315, 325, 377, 377, 380, 380, 387, 387, 392, 395, 395, 399, 445, 445, 447, 469, 514, 514, 521], "X": [47, 47, 52, 52, 67, 67, 72, 72, 81, 81, 84, 84, 120, 120, 121, 121, 125, 125, 135, 135, 140, 140, 145, 145, 150, 150, 171, 171, 190, 190, 191, 191, 207, 207, 212, 212, 231, 231, 239, 239, 247, 247, 254, 254, 290, 290, 307, 307, 365, 365, 372, 372, 384, 384, 385, 385, 401, 401, 409, 409, 455, 455, 485, 485, 525, 525]}, "dispersion_cm-1": {"(ζ, 0, 0)": {"ζ = 0": [0, 0, 0, 58, 58, 58, 72, 72, 73, 73, 75, 90, 90, 91, 128, 128, 128, 137, 137, 137, 150, 150, 154, 161, 161, 182, 182, 182, 186, 186, 197, 197, 197, 199, 200, 200, 200, 205, 205, 206, 236, 281, 281, 295, 297, 297, 324, 324, 324, 335, 336, 367, 367, 367, 397, 397, 398, 420, 420, 469, 469, 469, 473, 501, 501, 501], "ζ = 1/2*": [27, 27, 60, 60, 62, 62, 69, 74, 78, 78, 86, 86, 97, 109, 111, 111, 133, 138, 138, 142, 142, 144, 148, 148, 159, 161, 169, 172, 190, 190, 192, 194, 194, 207, 207, 217, 217, 218, 224, 231, 237, 263, 263, 278, 280, 299, 320, 329, 340, 340, 354, 372, 372, 381, 390, 390, 403, 407, 407, 453, 460, 460, 475, 497, 516, 516], "ζ = 1": [47, 47, 52, 52, 67, 67, 72, 72, 81, 81, 84, 84, 120, 120, 121, 121, 125, 125, 135, 135, 140, 140, 145, 145, 150, 150, 171, 171, 190, 190, 191, 191, 207, 207, 212, 212, 231, 231, 239, 239, 247, 247, 254, 254, 290, 290, 307, 307, 365, 365, 372, 372, 384, 384, 385, 385, 401, 401, 409, 409, 455, 455, 485, 485, 525, 525]}, "(ζ, ζ, 0)": {"ζ = 0": [0, 0, 0, 58, 58, 58, 72, 72, 73, 73, 75, 90, 90, 91, 128, 128, 128, 137, 137, 137, 150, 150, 154, 161, 161, 182, 182, 182, 186, 186, 197, 197, 197, 199, 200, 200, 200, 205, 205, 206, 236, 281, 281, 295, 297, 297, 324, 324, 324, 335, 336, 367, 367, 367, 397, 397, 398, 420, 420, 469, 469, 469, 473, 501, 501, 501], "ζ = 1/2*": [41, 41, 52, 60, 63, 66, 73, 76, 77, 80, 94, 97, 98, 104, 109, 117, 129, 131, 132, 135, 137, 142, 153, 154, 157, 159, 174, 177, 185, 186, 189, 192, 202, 206, 208, 216, 219, 226, 234, 241, 246, 254, 266, 266, 275, 300, 308, 315, 342, 349, 377, 377, 379, 384, 390, 391, 398, 404, 414, 423, 443, 462, 471, 507, 515, 523], "ζ = 1": [47, 47, 52, 52, 67, 67, 72, 72, 81, 81, 84, 84, 120, 120, 121, 121, 125, 125, 135, 135, 140, 140, 145, 145, 150, 150, 171, 171, 190, 190, 191, 191, 207, 207, 212, 212, 231, 231, 239, 239, 247, 247, 254, 254, 290, 290, 307, 307, 365, 365, 372, 372, 384, 384, 385, 385, 401, 401, 409, 409, 455, 455, 485, 485, 525, 525]}, "(ζ, ζ, ζ)": {"ζ = 0": [0, 0, 0, 58, 58, 58, 72, 72, 73, 73, 75, 90, 90, 91, 128, 128, 128, 137, 137, 137, 150, 150, 154, 161, 161, 182, 182, 182, 186, 186, 197, 197, 197, 199, 200, 200, 200, 205, 205, 206, 236, 281, 281, 295, 297, 297, 324, 324, 324, 335, 336, 367, 367, 367, 397, 397, 398, 420, 420, 469, 469, 469, 473, 501, 501, 501], "ζ = 1/4*": [26, 26, 53, 58, 58, 58, 72, 72, 76, 76, 90, 90, 90, 104, 112, 119, 119, 138, 138, 143, 143, 147, 152, 154, 154, 172, 172, 176, 186, 186, 190, 196, 201, 201, 206, 211, 211, 222, 224, 224, 229, 270, 270, 286, 286, 296, 321, 325, 328, 346, 346, 372, 372, 379, 394, 394, 398, 414, 414, 455, 455, 460, 469, 509, 509, 513], "ζ = 1/2": [44, 44, 47, 47, 59, 75, 78, 78, 82, 82, 86, 86, 95, 104, 119, 119, 122, 122, 137, 146, 148, 148, 149, 149, 157, 160, 168, 168, 182, 188, 188, 193, 208, 208, 209, 219, 223, 223, 238, 238, 249, 254, 254, 277, 277, 290, 312, 315, 325, 377, 377, 380, 380, 387, 387, 392, 395, 395, 399, 445, 445, 447, 469, 514, 514, 521]}}, "density_of_states": {"bin_width_cm-1": 40, "percent_of_modes": [1, 12, 10, 15, 10, 11, 8, 5, 3, 11, 5, 4, 3, 2]}, "mean_frequency_cm-1": 232, "mean_frequency_by_element_cm-1": {"Hg": 85, "Zn": 201, "O": 352, "F": 271}, "debye_temperature_of_the_mean_frequency_K": 445, "widest_gap_cm-1": 0, "zero_point_energy_meV_per_atom": 43.1, "vibrational_free_energy_meV_per_atom": {"50 K": 43, "100 K": 39, "200 K": 24, "298 K": -1, "600 K": -119, "1000 K": -334}, "vibrational_entropy_J_per_K_mol_atoms": {"50 K": 3.2, "100 K": 9.3, "200 K": 20.4, "298 K": 28.7, "600 K": 45.0, "1000 K": 57.5}, "isochoric_heat_capacity_J_per_K_mol_atoms": {"50 K": 5.8, "100 K": 12.4, "200 K": 19.3, "298 K": 22.0, "600 K": 24.1, "1000 K": 24.6}, "isochoric_specific_heat_at_298_K_J_per_g_K": 0.365, "mean_on_site_force_constant_N_per_m": {"Hg": 117, "Zn": 194, "O": 124, "F": 101}, "rms_displacement_along_one_axis_at_298_K_Å": {"Hg": 0.096, "Zn": 0.085, "O": 0.102, "F": 0.115}, "rms_displacement_along_one_axis_at_0_K_Å": {"Hg": 0.035, "Zn": 0.041, "O": 0.06, "F": 0.065}}, "ground_state": {"method": "r²SCAN", "program": "dft", "energy_above_hull_meV_per_atom": 0, "magnetic_order": "none"}, "notes_on_the_results": {"notes": ["The optical frequencies at Γ are without the shift of the longitudinal modes, which takes none above the highest.", "The zone's boundary is listed only where a wave doubles the cell. The softest mode there has 89% of its kinetic energy on Hg, and moves the atoms mostly across the wavevector. Hg moves furthest.", "The spectrum has no gap wider than 6 cm⁻¹."]}, "run_times": {"this_property": ["r²SCAN single point (22 atoms, 128 k-points): 17 s on 4 vCPUs (AMD EPYC).", "r²SCAN single point, 19 runs: from 23 s (22 atoms, 128 k-points) to 50 s (44 atoms, 64 k-points) on 16 vCPUs (AMD EPYC), summing to 13 min.", "r²SCAN DFPT permittivity and Born charges with their ground state (22 atoms, 5×5×5 k-mesh, further k-points of its own for the field's response): 37 s on 16 vCPUs (AMD EPYC).", "phonopy, phonon spectrum and thermal properties from given force constants (22 atoms): 6 s on 4 vCPUs (Intel Xeon).", "phonopy, phonon density of states from given force constants (22 atoms): 2 s on 4 vCPUs (Intel Xeon).", "phonopy, phonon dispersion from given force constants (22 atoms): 2 s on 4 vCPUs (Intel Xeon).", "Together these used 3.5 vCPU-hours."]}}